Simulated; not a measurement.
{"formula": "Be2C", "space_group": "Fm-3m", "property": "point defect", "of": {"defect": "interstitial Be"}, "method": {"name": "HSE06 supercell at one k-point, with the atoms held where r²SCAN left them after a search in PBEsol, and corrected for its size", "program": "VASP 6.6.1, with our DFT code for the band gap and the permittivities, and pydefect 0.10.1 for the correction"}, "notes": ["Charges from +2 to 0 were calculated, in a supercell of 108 atoms whose images lie 9.7 Å apart. There, at one mean-value k-point, away from Γ, VASP relaxed four defect structures with PBEsol, and then, with r²SCAN, the best at each charge that the defect held. A relaxation stops, often at its first step in the second functional, once it is predicted to gain under 4 meV more in the first or 8 meV in the second, and that gain is counted. One that runs out of steps may have up to 50 meV left. The size correction (after Kumagai and Oba) uses a static permittivity of 14.5.", "Only the nearest neighbours are listed, so longer bonds may be left out.", "A shallow level's depth isn't the hybrid's own, since the model takes its mass and permittivity from the study in r²SCAN.", "The remaining notes are on the crystal's structure and ground state.", "The gap in r²SCAN is typically 20 to 30% too narrow, by our tests."], "caution": "Some of these results are doubtful; see the notes after them.", "structure": {"cell": {"a": 4.321}, "sites": [["Be", "8c", 0.25, 0.25, 0.25], ["C", "4a", 0, 0, 0]], "relaxed_in": "r²SCAN", "starting_structure": "a measured one from the Crystallography Open Database"}, "values": {"host_band_gap_eV": 1.91, "stable_charges": [2, 1, 0], "further_charges_may_be_stable": true, "transition_levels": [{"charges": "+2/+1", "above_valence_band_eV": 1.84, "below_conduction_band_eV": 0.08, "kind": "shallow donor"}, {"charges": "+1/0", "above_valence_band_eV": 1.89, "below_conduction_band_eV": 0.02, "kind": "shallow donor"}]}, "ground_state": {"method": "r²SCAN", "program": "our DFT code", "energy_above_hull_meV_per_atom": 0, "magnetic_order": "none"}, "notes_on_the_results": {"notes": ["VASP then ran HSE06 on two of the defect's structures and on the perfect cell, with the atoms held. Those are the states that were stable in r²SCAN or might become so, and the hybrid hasn't tested any other charge. The valence-band top is the perfect cell's highest level, moved by r²SCAN's step from its k-point to the true top, and the gap of 1.9 eV is HSE06's by our DFT code.", "As the Fermi level rises through the gap, the defect's charge goes from +2 to +1, then 0. (+2/+1) is shallow: no deeper state of its electron was found, and a hydrogen-like model with a calculated band mass of 0.29 free-electron masses binds it by roughly 0.076 eV. (+1/0) is shallow: no deeper state of its electron was found, and a hydrogen-like model with a calculated band mass of 0.29 free-electron masses binds it by roughly 0.019 eV. No negative state was found to be stable in the gap.", "Counting from the valence-band top, the study from r²SCAN's energies, in the same gap, has (+2/+1) shallow, about 0.076 eV from the conduction-band bottom by a hydrogen-like model; (+1/0) shallow, about 0.019 eV from the conduction-band bottom by a hydrogen-like model.", "At a charge of +2, it has 8 Be at 1.98 to 2.01 Å and 6 C at 2.10 to 2.14 Å.", "No run was made at a negative charge, since the search stops where PBEsol shows no level of the defect's own for more electrons, so such a state isn't ruled out."], "on_the_method": {"known_error": "This sort of defect wasn't checked systematically, but donors' levels deeper than 0.1 eV were 0.3 eV from measured ones on average, and anion vacancies' 0.5 eV."}}, "run_times": {"this_property": ["Our DFT code, r²SCAN single point (3 atoms, 432 k-points): 4 s on 4 vCPUs (AMD EPYC).", "Our DFT code, HSE06 single point with band energies (3 atoms, 432 k-points, bands at 1 k-point): 5 s on 16 vCPUs (AMD EPYC).", "Our DFT code, r²SCAN single point with band energies (3 atoms, 10×10×10 k-mesh, bands at 4 k-points): 4 s on 4 vCPUs (AMD EPYC).", "Our DFT code, r²SCAN DFPT Γ-point phonons, permittivity and Born charges with their ground state (3 atoms, 432 k-points, further k-points of its own for the field's response): 6 s on 4 vCPUs (AMD EPYC).", "pydefect, finite-size charge corrections, 7 runs: 2 to 3 s each on 4 vCPUs, summing to 16 s.", "Its runs, timed or not, include those on the perfect crystal, and the semilocal search for the defect's structures."]}}